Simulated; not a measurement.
{"formula": "Sr2Rh2As2N", "space_group": "C2/m", "property": "electric field gradients and quadrupole couplings", "method": {"name": "r²SCAN", "program": "dft", "known_error": "In our tests on 74 crystals, 83 quadrupole couplings of various elements lay typically 10% from the measured ones, and within 25% four times in five, though small ones can be far off."}, "notes": ["The gradients are for atoms at rest. Vzz is the tensor's principal value of largest size. A coupling is the size of eQVzz/h, for the isotope's tabulated quadrupole moment Q (Stone, IAEA, INDC(NDS)-0833, 2021)."], "caution": "Some of these results are doubtful; see the notes after them.", "values": {"sites": {"Sr": {"Vzz_1e21_V_per_m2": -2.3, "asymmetry": 0.71, "isotope": "87Sr", "quadrupole_coupling_size_MHz": 17.0, "highest_NQR_line_MHz": 2.71}, "Rh": {"Vzz_1e21_V_per_m2": 2.48, "asymmetry": 0.22}, "As": {"Vzz_1e21_V_per_m2": -3.02, "asymmetry": 0.43, "Vzz_axis": "towards a neighbouring Rh", "isotope": "75As", "quadrupole_coupling_size_MHz": 22.7, "highest_NQR_line_MHz": 11.7}, "N": {"Vzz_1e21_V_per_m2": 2.63, "asymmetry": 0.8, "isotope": "14N", "quadrupole_coupling_size_MHz": 1.3, "highest_NQR_line_MHz": 1.24}}}, "structure": {"cell": {"a": 11.742, "b": 3.982, "c": 7.182, "beta": 123.9}, "sites": [["Sr", "4i", 0.4436, 0, 0.7088], ["Rh", "4i", 0.1882, 0, 0.0707], ["As", "4i", 0.182, 0, 0.7232], ["N", "2a", 0, 0, 0]], "relaxed_in": "r²SCAN", "starting_structure": "a calculated one from the Alexandria database"}, "ground_state": {"method": "r²SCAN", "program": "dft", "energy_above_hull_meV_per_atom": 81, "magnetic_order": "none"}, "notes_on_the_results": {"notes": ["By Löwdin's projections, As's p orbital along the axis of Vzz holds 1.22 electrons, and the two across it 1.19 each on average. These counts move charge from anions to cations, so they compare only between sites with like neighbours, and to about 0.03 electron. In our tests an imbalance of under 0.2 electron followed the gradient poorly.", "At Sr, Rh and N, a coarser mesh of k-points may change the gradient by up to a quarter, or by 0.04 × 10²¹ V/m² where it is small.", "Where the asymmetry is near 1, Vzz's sign and axis say little."]}, "run_times": {"this_property": ["r²SCAN single point with electric field gradients, 2 runs (7 atoms): 20 s (1,536 k-points) and 31 s (3,267 k-points) on 16 vCPUs (AMD EPYC).", "r²SCAN single point (7 atoms, 675 k-points): 12 s on 16 vCPUs (AMD EPYC).", "Together these used 17 vCPU-minutes."]}}